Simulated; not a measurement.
{"formula": "LuOI", "space_group": "P4/nmm", "property": "relaxed structure and formation energy", "method": {"name": "r²SCAN+rVV10", "program": "our DFT code", "known_error": "On layered crystals in our tests, it missed measured formation enthalpies by 0.08 eV per atom and volumes by 1.9% on average. Its competing phases and elements may have used any of our builds. Put on one zero, their energies agreed within 0.13 meV per atom in nine of ten, but about one magnetic run in fifty ended in another state."}, "notes": ["A learned potential took the relaxation's first steps, and DFT finished it. No distortion of lower symmetry was looked for, except any that an order of spins or orbitals brings, so the crystal may be unstable against one.", "The values with spin–orbit coupling rest on a further run, with no atom moved. All the others leave it out. In our tests on six compounds, our DFT code and VASP differed by 0.01 eV per atom on average in the coupling's effect on the formation energy.", "The hull is built from a list of measured and predicted phases of these elements, in the same method. Most of those were relaxed by a learned potential and then loosely by DFT, which in a few left the potential's cell as it was.", "The formation energy is relative to hcp Lu (ferromagnetic in r²SCAN+rVV10, unlike the real metal; the moments lower that metal by about 25 meV per Lu atom), O₂ molecules and solid I₂.", "The gap in r²SCAN+rVV10 is typically 20 to 30% too narrow, by our tests.", "With spin–orbit coupling a gap in r²SCAN+rVV10 is usually too narrow, so it needn't be nearer the real one than the gap without."], "structure": {"origin_choice": 2, "cell": {"a": 3.842, "c": 9.159}, "sites": [["Lu", "2c", 0.25, 0.25, 0.116], ["O", "2a", 0.75, 0.25, 0], ["I", "2c", 0.25, 0.25, 0.6788]], "relaxed_in": "r²SCAN+rVV10", "before_relaxation": {"source": "a measured one from the Crystallography Open Database", "space_group": "P4/nmm", "origin_choice": 2, "cell": {"a": 3.859, "c": 9.189}, "sites": [["Lu", "2c", 0.25, 0.25, 0.1161], ["O", "2a", 0.75, 0.25, 0], ["I", "2c", 0.25, 0.25, 0.6792]]}}, "values": {"formation_energy_eV_per_atom": -2.952, "energy_above_hull_meV_per_atom": 0, "cohesive_energy_eV_per_atom": 5.92, "band_gap_eV": 3.62, "gap_is_direct": false, "least_direct_gap_eV": 4.01, "density_g_per_cm3": 7.81, "volume_Å3_per_atom": 22.53, "magnetic_order": "none", "formation_energy_with_spin_orbit_eV_per_atom": -2.938, "band_gap_with_spin_orbit_eV": 3.42, "least_direct_gap_with_spin_orbit_eV": 3.65, "dimensions_of_bonding": 2, "is_polar": false, "nearest_neighbours_Å": {"Lu–O": 2.2, "Lu–I": 3.3}, "neighbours": {"Lu": "4 O at 2.20 Å and 4 I at 3.30 Å [LuO₄I₄ square antiprism; 1 more I at 4.00 Å]", "O": "4 Lu at 2.20 Å", "I": "4 Lu at 3.30 Å"}, "shortest_distances_of_other_pairs_Å": {"Lu–Lu": 3.45}, "lowest_mixture_of_other_formulas": [{"formula": "Lu2O3", "space_group": "Ia-3", "share_of_atoms": 0.556, "formation_energy_eV_per_atom": -3.917, "structure_is_from": "the Materials Project"}, {"formula": "LuI3", "space_group": "R-3", "share_of_atoms": 0.444, "formation_energy_eV_per_atom": -1.539, "structure_is_by_analogy": true}], "energy_above_that_mixture_meV_per_atom": -92}, "measured": ["Measured at an unlisted temperature: a = 3.859 Å and c = 9.189 Å (Zimmermann and Meyer, Acta Crystallographica E, 2007; COD 2216822). The relaxed volume is 1.2% smaller. In the measured cell, the relaxed fractional coordinates put every atom within 0.01 Å of its measured place.", "Measured: volume 22.80 Å³/atom (293 K, diffraction)."], "notes_on_the_results": {"notes": ["Through its 4 O and 4 I, Lu shares faces with 4 Lu, edges with 4 Lu, and corners with 4 Lu.", "The strongest bonds, judged by their lengths, form layers, and the shortest contact between those is I–I at 4.26 Å.", "Another structure of this formula, one built by analogy with a form of ScOI, in space group C2/m, lies 6 meV per atom above the crystal.", "The relaxed crystal is itself among the listed phases, one from the Materials Project, and the Materials Project or the COD lists a sample in its space group.", "No moments survive from a start with parallel spins.", "The band gap is indirect, from a point near k = (0.38, 0, 0) to M. The least direct gap lies at Γ. Here k is in the reciprocal axes of the conventional cell."]}, "run_times": {"relaxation_and_ground_state": ["Our DFT code, r²SCAN+rVV10 single point, 2 runs (6 atoms): 6 s (75 k-points) and 11 s (72 k-points, spin-polarised) on 4 vCPUs (AMD EPYC).", "Our DFT code, r²SCAN+rVV10 relaxation, 2 runs (6 atoms): 7 s (72 k-points, 6 steps) and 9 s (294 k-points, 4 steps) on 4 vCPUs (AMD EPYC).", "Our DFT code, r²SCAN+rVV10 single point with band energies, 2 runs (6 atoms, 72 k-points): 7 s (bands at 65 k-points) and 7 s (bands at 20 k-points) on 4 vCPUs.", "Our DFT code, r²SCAN+rVV10+SOC single point with band energies (6 atoms, 75 k-points, bands at 13 k-points): 13 s on 4 vCPUs (AMD EPYC).", "Our DFT code, r²SCAN+rVV10+SOC single point with band energies (6 atoms, 75 k-points, with a search for the band edges over many further k-points): 6 s on 16 vCPUs (AMD EPYC).", "Together these used 5.6 vCPU-minutes."]}}